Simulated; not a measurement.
{"subject": "Diffusion of Cl in place of Mo, with one Mo vacancy, along the (112)[1-10] symmetric tilt boundary of MoSi2 (C11b)", "series": ["Vacancies, alone or with a guest, diffusing along the (112)[1-10] symmetric tilt boundary of MoSi2 (C11b), in which the moving element changes", "Diffusion of Cl in place of Mo, with one Mo vacancy, along grain boundaries of MoSi2 (C11b), in which the boundary changes"], "method": "Plane-wave PAW r²SCAN, at a cutoff of 450 eV, with no spin–orbit coupling, zero-point energy, tunnelling or entropy. The periodic cell has 168 sites and one defect, 9.1 Å from its images. Its size is fixed, as are the atoms at its second boundary, 14.1 Å away. The perfect crystal's cell has 81 sites, and meshes that are about as dense. The perfect crystal's lowest form was also relaxed in r²SCAN in a cell of 432 sites. That changes its lowest energy by -0.04 eV in r²SCAN, -0.04 eV in PBEsol and -0.05 eV in RPBE, and the segregation energies count from there. The perfect crystal's barriers are still the smaller cell's. A learned potential proposed the defect's forms and the hops between them, some of several atoms at once, within about 4.5 Å of the boundary. An optimiser of ours then relaxed on r²SCAN's forces the forms that might be lowest, and the forms and saddles of the lowest routes, aiming at 0.03 eV/Å, on 5 k-points and with a Gaussian smearing of 0.25 eV. Those runs had no spin. It passed by those of the host's hops that the potential, corrected by the case's DFT results, put about 0.3 eV or more under their route's top. For some lesser hop it found only a path that stays under the route's top, and no saddle. Hops in which atoms pass from site to site in a ring round the cell, or that take an antisite about half its width from the rest of the defect, were left out. Each relaxed hop was traced from end to end, in steps that move no atom by more than about 1 Å, so a short one may have no points but its ends and its top. No frequencies were calculated. Each energy is a single point on 24 k-points, with a search for lower electronic states, extrapolated from a smearing of 0.15 eV. There the program solves a few k-points and interpolates to the rest, and the search's trials take a coarser mesh. The other methods are such single points on r²SCAN's deciding structures, on 24 k-points, scaled to their own volume of MoSi2: PBEsol (390 eV, lengths × 0.9978) and RPBE (390 eV, lengths × 1.0101). Lengths, charges and moments are r²SCAN's. A route is a chain of hops that carries Cl on without end, at least partly along the named direction, and its migration barrier is its highest point over that defect's lowest form. A guest and its vacancy or extra atom travel together, within about half the cell's width, so routes on which they part are left out. Of the host's atoms only Mo was sent from site to site, so forms and routes with antisites weren't sought, though any that turned up count. They could raise or lower the barrier. Each migration barrier counts from the lowest state in its own cell, so where the boundary binds the mover it can have a higher one than the crystal and still carry more.", "known_errors": "In random cases without a gap, a second search, twice as hard and on another potential, changed the easiest direction's value by 0.03 eV on average (2% of the mean value), and by over 0.1 eV in 4 of 32, and the other direction's by 0.02 eV on average (1% of the mean value), and by over 0.1 eV in 3 of 32. In tests, mostly of metals' grain boundaries, a new search in a cell of about twice the area changed the easiest direction's value by 0.15 eV on average (8% of the mean value), and by over 0.1 eV in 7 of 12, and the other direction's by 0.13 eV on average (6% of the mean value), and by over 0.1 eV in 3 of 11. One ordered boundary or interface at 0 K isn't a real one, which is more disordered and has many routes. In MoSi2 and WSi2 a defect's energy can converge slowly with the cell's size. So a weak binding's sign may differ at a lower coverage. ", "lab_check": "Too few measurements could be compared to pass or fail our migration barriers in conducting compounds. The mean error of r²SCAN was 1.56 eV for 3 loosely measured activation energies of guests in films of TiN (205% of their size, with all of ours too high). Such measurements disagree widely, and a film may have open gaps between its grains.", "clean_boundary": {"method": "r²SCAN", "crystal": "C11b", "disorientation_deg": 60.05, "energy_J_m2": 1.623, "excess_volume_A": 0.39, "work_of_separation_J_m2": 3.45, "roomiest_hole_radius_A": 2.3, "roomiest_hole_radius_in_the_bulk_A": 1.73, "repeat_in_coincidence_cells": 1, "found_by": "A search of 1,605 trials on interatomic potentials, ranked by the learned PET-MAD, varied the grains' slide, the boundary's number of atoms and its repeat, at the crystal's composition. r²SCAN relaxed the lowest candidates, and this is the lowest of those that ended soundly, or the simplest that ties with it."}, "doubts": ["At the boundary a lone Mo vacancy's lowest route passes through antisites in r²SCAN. Those weren't sought systematically beside the guest, so the guest's barrier may be too high, and its values don't compare with that vacancy's.", "Some of these results are doubtful; see the notes after them."], "in_the_perfect_crystal": [{"defect": "Cl in place of Mo, with one Mo vacancy", "searched": {"PET-MAD": {"starts": 20, "forms": 21, "paths": 204}, "r²SCAN": {"forms": 2, "paths": 1, "further_tops_looked_at": 1}}, "forms": [{"form": "A", "Cl": {"neighbours_A": {"Si": [2.33, 2.33, 2.33, 2.33]}, "next_atom_beyond_those_A": 3.11, "Voronoi_volume_A3": 17.0, "from_the_nearest_Mo_site_A": 1.59, "Bader_charge_e": -1.03}, "emptiest_Mo_site_before_it_was_emptied": {"neighbours_A": {"Si": [2.6, 2.6, 2.6, 2.6, 2.6, 2.6, 2.6, 2.6, 2.62, 2.62], "Mo": [3.2, 3.2, 3.2, 3.2]}, "next_atom_beyond_those_A": 4.14, "Voronoi_volume_A3": 13.3}, "nearest_atom_to_that_site_now_A": 1.61, "Cl_to_that_A": 1.61, "over_the_lowest_form_eV": {"r²SCAN": 0.0}}, {"form": "B", "Cl": {"neighbours_A": {"Si": [2.24, 2.37, 2.48, 2.66, 2.78], "Mo": [2.42]}, "next_atom_beyond_those_A": 2.99, "Voronoi_volume_A3": 14.7, "from_the_nearest_Mo_site_A": 0.97, "Bader_charge_e": -0.93}, "emptiest_Mo_site_before_it_was_emptied": {"neighbours_A": {"Si": [2.6, 2.6, 2.6, 2.6, 2.6, 2.6, 2.6, 2.6, 2.62, 2.62], "Mo": [3.2, 3.2, 3.2, 3.2]}, "next_atom_beyond_those_A": 4.14, "Voronoi_volume_A3": 13.3}, "nearest_atom_to_that_site_now_A": 2.16, "Cl_to_that_A": 3.97, "over_the_lowest_form_eV": {"r²SCAN": 1.25}}], "main_hops": [{"hop": 1, "between_forms": ["A", "B"], "atoms_that_move_A": [["Mo", 3.23], ["Cl", 0.89]], "Cl_at_the_top": {"neighbours_A": {"Si": [2.28, 2.3, 2.41, 2.61], "Mo": [2.39]}, "next_atom_beyond_those_A": 3.11, "Voronoi_volume_A3": 16.1, "Bader_charge_e": -0.94}, "top_over_its_two_ends_eV": {"r²SCAN": [5.92, 4.67]}, "top_over_the_lowest_form_eV": {"r²SCAN": 5.92}}], "lowest_route_in_any_direction": {"hops_in_a_repeat": 8, "repeat_A": 3.2, "highest_hop": 1, "migration_barrier_eV": {"r²SCAN": 5.92, "PBEsol": 5.82, "RPBE": 5.49}}}], "structures": {"of": "Cl in place of Mo, with one Mo vacancy, at the boundary, relaxed in r²SCAN", "cell_A": [[9.056, 0.0, 0.0], [4.528, 9.0347, 0.0], [0.0, 0.0, 28.2001]], "boundary_at_z_A": 14.1, "symbols": "Si Si Si Si Si Si Si Si Si Si Si Si Si Si Si Si Mo Mo Mo Mo Si Si Si Si Si Si Si Si Si Si Si Si Si Si Si Si Si Si Si Si Si Si Si Si Si Si Si Si Si Si Si Si Si Si Si Si Si Si Si Si Si Si Si Si Si Si Si Si Si Si Si Si Si Si Si Si Si Si Si Si Si Si Si Si Si Si Si Si Si Si Si Si Si Si Si Si Si Si Si Si Si Si Si Si Si Si Si Si Si Si Si Si Si Si Si Si Mo Mo Mo Mo Mo Mo Mo Mo Mo Mo Mo Mo Mo Mo Mo Mo Mo Mo Mo Mo Mo Mo Mo Mo Mo Mo Mo Mo Mo Mo Mo Mo Mo Mo Mo Mo Mo Mo Mo Mo Mo Mo Mo Mo Mo Mo Mo Mo Mo Mo Cl", "lowest_form_A": [[3.4, 4.01, 1.13], [1.13, 2.73, 1.34], [1.13, 2.73, 26.86], [3.4, 4.01, 27.07], [7.92, 4.01, 1.13], [5.66, 2.73, 1.34], [5.66, 2.73, 26.86], [7.92, 4.01, 27.07], [7.92, 8.53, 1.13], [5.66, 7.25, 1.34], [5.66, 7.25, 26.86], [7.92, 8.53, 27.07], [12.45, 8.53, 1.13], [10.19, 7.25, 1.34], [10.19, 7.25, 26.86], [12.45, 8.53, 27.07], [1.13, 0.52, 0.0], [5.66, 0.52, 0.0], [5.66, 5.03, 0.0], [10.19, 5.03, 0.0], [1.13, 0.56, 2.74], [3.4, 3.96, 3.55], [3.4, 1.7, 4.73], [1.13, 0.55, 5.4], [1.13, 2.83, 6.69], [3.39, 1.68, 7.36], [3.39, 3.97, 8.69], [1.13, 2.82, 9.32], [1.13, 0.56, 10.54], [3.37, 3.98, 11.35], [3.38, 1.74, 12.59], [1.15, 0.47, 12.97], [1.15, 0.47, 15.23], [3.38, 1.74, 15.61], [3.37, 3.98, 16.85], [1.13, 0.56, 17.66], [1.13, 2.82, 18.88], [3.39, 3.97, 19.51], [3.39, 1.68, 20.84], [1.13, 2.83, 21.51], [1.13, 0.55, 22.8], [3.4, 1.7, 23.47], [3.39, 3.96, 24.65], [1.13, 0.56, 25.46], [5.66, 0.56, 2.74], [7.92, 3.96, 3.55], [7.92, 1.7, 4.73], [5.66, 0.55, 5.4], [5.66, 2.83, 6.67], [7.92, 1.68, 7.38], [7.93, 3.98, 8.7], [5.66, 2.8, 9.26], [5.65, 0.53, 10.52], [7.95, 4.01, 11.4], [7.99, 1.76, 12.66], [5.62, 0.5, 12.97], [5.62, 0.5, 15.23], [7.99, 1.76, 15.54], [7.95, 4.01, 16.8], [5.65, 0.53, 17.68], [5.66, 2.8, 18.94], [7.93, 3.98, 19.5], [7.92, 1.68, 20.82], [5.66, 2.83, 21.53], [5.66, 0.55, 22.8], [7.92, 1.7, 23.47], [7.92, 3.96, 24.65], [5.66, 0.56, 25.46], [5.66, 5.08, 2.74], [7.92, 8.47, 3.55], [7.92, 6.22, 4.73], [5.66, 5.07, 5.39], [5.66, 7.35, 6.68], [7.92, 6.2, 7.37], [7.92, 8.48, 8.67], [5.66, 7.33, 9.33], [5.69, 5.06, 10.51], [7.9, 8.45, 11.34], [7.82, 6.17, 12.62], [5.27, 4.99, 12.93], [5.29, 4.99, 15.26], [7.82, 6.17, 15.58], [7.9, 8.45, 16.86], [5.69, 5.06, 17.69], [5.66, 7.33, 18.87], [7.92, 8.48, 19.53], [7.92, 6.2, 20.83], [5.66, 7.35, 21.52], [5.66, 5.07, 22.81], [7.92, 6.22, 23.47], [7.92, 8.47, 24.65], [5.66, 5.08, 25.46], [10.19, 5.08, 2.74], [12.45, 8.47, 3.55], [12.45, 6.22, 4.73], [10.19, 5.07, 5.41], [10.19, 7.34, 6.69], [12.45, 6.2, 7.38], [12.45, 8.49, 8.67], [10.19, 7.3, 9.32], [10.19, 5.08, 10.67], [12.44, 8.47, 11.34], [12.39, 6.31, 12.65], [9.8, 6.22, 14.1], [6.18, 2.9, 14.1], [12.39, 6.31, 15.55], [12.44, 8.47, 16.86], [10.18, 5.08, 17.53], [10.19, 7.3, 18.88], [12.45, 8.49, 19.53], [12.45, 6.2, 20.82], [10.19, 7.34, 21.51], [10.19, 5.07, 22.79], [12.45, 6.22, 23.47], [12.45, 8.47, 24.65], [10.19, 5.08, 25.46], [3.4, 1.69, 2.19], [1.13, 2.82, 4.08], [3.39, 3.95, 6.07], [1.13, 0.56, 8.0], [3.4, 1.68, 9.97], [1.15, 2.76, 11.86], [1.15, 2.76, 16.34], [3.4, 1.68, 18.23], [1.13, 0.56, 20.2], [3.39, 3.95, 22.13], [1.13, 2.82, 24.12], [3.4, 1.69, 26.01], [7.92, 1.69, 2.19], [5.66, 2.82, 4.08], [7.92, 3.95, 6.08], [5.66, 0.56, 7.99], [7.92, 1.69, 10.0], [5.65, 2.76, 11.8], [5.65, 2.77, 16.4], [7.92, 1.69, 18.2], [5.66, 0.56, 20.21], [7.92, 3.95, 22.12], [5.66, 2.82, 24.12], [7.92, 1.69, 26.0], [7.92, 6.21, 2.19], [5.66, 7.34, 4.08], [7.92, 8.47, 6.07], [5.66, 5.08, 7.98], [7.92, 6.23, 9.97], [5.65, 7.32, 11.87], [7.95, 8.52, 14.1], [5.65, 7.32, 16.33], [7.92, 6.23, 18.23], [5.66, 5.08, 20.22], [7.92, 8.47, 22.13], [5.66, 7.34, 24.12], [7.92, 6.21, 26.01], [12.45, 6.21, 2.19], [10.19, 7.34, 4.08], [12.45, 8.47, 6.07], [10.19, 5.08, 8.02], [12.46, 6.22, 9.97], [10.17, 7.34, 11.93], [12.44, 8.49, 14.1], [10.17, 7.34, 16.27], [12.46, 6.22, 18.23], [10.19, 5.08, 20.18], [12.45, 8.47, 22.13], [10.19, 7.34, 24.12], [12.45, 6.21, 26.01], [1.23, 3.91, 14.1]], "top_of_the_easiest_route_A": [[3.4, 4.01, 1.13], [1.13, 2.73, 1.34], [1.13, 2.73, 26.86], [3.4, 4.01, 27.07], [7.92, 4.01, 1.13], [5.66, 2.73, 1.34], [5.66, 2.73, 26.86], [7.92, 4.01, 27.07], [7.92, 8.53, 1.13], [5.66, 7.25, 1.34], [5.66, 7.25, 26.86], [7.92, 8.53, 27.07], [12.45, 8.53, 1.13], [10.19, 7.25, 1.34], [10.19, 7.25, 26.86], [12.45, 8.53, 27.07], [1.13, 0.52, 0.0], [5.66, 0.52, 0.0], [5.66, 5.03, 0.0], [10.19, 5.03, 0.0], [1.13, 0.56, 2.73], [3.4, 3.96, 3.54], [3.4, 1.7, 4.72], [1.14, 0.55, 5.39], [1.14, 2.83, 6.7], [3.39, 1.69, 7.36], [3.38, 3.96, 8.67], [1.14, 2.83, 9.41], [1.22, 0.55, 10.54], [3.34, 3.9, 11.38], [3.35, 1.72, 12.6], [0.22, 0.95, 12.67], [1.03, 0.52, 15.0], [3.37, 1.66, 15.57], [3.38, 3.95, 16.86], [1.12, 0.54, 17.6], [1.12, 2.81, 18.86], [3.38, 3.96, 19.53], [3.39, 1.68, 20.84], [1.13, 2.83, 21.52], [1.13, 0.55, 22.8], [3.39, 1.7, 23.48], [3.39, 3.96, 24.66], [1.13, 0.56, 25.46], [5.66, 0.56, 2.73], [7.93, 3.96, 3.54], [7.93, 1.7, 4.72], [5.66, 0.55, 5.39], [5.66, 2.83, 6.66], [7.94, 1.68, 7.37], [7.95, 3.96, 8.58], [5.65, 2.81, 9.25], [5.67, 0.53, 10.54], [7.74, 3.9, 10.98], [5.78, 0.51, 12.98], [6.16, 2.76, 14.12], [5.49, 0.47, 15.24], [7.91, 1.68, 15.61], [7.91, 3.95, 16.89], [5.67, 0.51, 17.7], [5.66, 2.79, 18.97], [7.93, 3.96, 19.53], [7.92, 1.68, 20.84], [5.66, 2.83, 21.54], [5.66, 0.55, 22.82], [7.92, 1.7, 23.48], [7.92, 3.95, 24.66], [5.66, 0.56, 25.47], [5.66, 5.08, 2.73], [7.93, 8.47, 3.54], [7.93, 6.22, 4.72], [5.66, 5.07, 5.38], [5.66, 7.36, 6.68], [7.92, 6.2, 7.34], [7.93, 8.49, 8.67], [5.66, 7.34, 9.32], [5.57, 5.09, 10.54], [7.92, 8.48, 11.39], [6.88, 7.86, 13.97], [5.89, 5.01, 12.98], [5.67, 5.01, 15.27], [7.97, 6.14, 15.74], [7.92, 8.47, 16.91], [5.64, 5.06, 17.72], [5.66, 7.33, 18.89], [7.92, 8.48, 19.54], [7.92, 6.2, 20.86], [5.66, 7.35, 21.52], [5.66, 5.07, 22.82], [7.92, 6.22, 23.48], [7.92, 8.47, 24.66], [5.66, 5.07, 25.47], [10.19, 5.07, 2.74], [12.46, 8.47, 3.54], [12.45, 6.22, 4.72], [10.2, 5.07, 5.4], [10.19, 7.34, 6.68], [12.46, 6.2, 7.37], [12.46, 8.47, 8.66], [10.18, 7.31, 9.3], [10.24, 5.06, 10.66], [12.45, 8.42, 11.31], [12.44, 6.19, 12.78], [8.36, 5.78, 12.4], [9.2, 7.45, 14.09], [12.43, 6.2, 15.46], [12.45, 8.44, 16.86], [10.19, 5.07, 17.54], [10.18, 7.3, 18.92], [12.45, 8.48, 19.53], [12.45, 6.2, 20.83], [10.18, 7.34, 21.53], [10.19, 5.07, 22.8], [12.45, 6.22, 23.48], [12.45, 8.47, 24.66], [10.19, 5.07, 25.46], [3.4, 1.69, 2.19], [1.13, 2.82, 4.08], [3.4, 3.95, 6.06], [1.13, 0.56, 7.98], [3.41, 1.68, 9.93], [3.66, 3.85, 14.11], [1.12, 2.76, 16.3], [3.38, 1.7, 18.25], [1.12, 0.56, 20.21], [3.39, 3.95, 22.14], [1.13, 2.82, 24.13], [3.39, 1.69, 26.01], [7.92, 1.69, 2.19], [5.66, 2.82, 4.07], [7.93, 3.95, 6.05], [5.67, 0.57, 7.99], [7.95, 1.68, 9.98], [5.57, 2.79, 11.79], [8.27, 3.37, 13.2], [5.6, 2.77, 16.43], [7.92, 1.68, 18.23], [5.66, 0.56, 20.24], [7.92, 3.95, 22.14], [5.66, 2.82, 24.13], [7.92, 1.69, 26.01], [7.93, 6.21, 2.19], [5.66, 7.34, 4.07], [7.93, 8.47, 6.06], [5.66, 5.08, 7.96], [7.9, 6.2, 9.93], [5.63, 7.32, 11.87], [10.25, 7.34, 11.84], [5.67, 7.31, 16.32], [7.91, 6.21, 18.29], [5.65, 5.07, 20.24], [7.92, 8.47, 22.14], [5.66, 7.34, 24.13], [7.92, 6.21, 26.01], [12.45, 6.21, 2.19], [10.19, 7.34, 4.07], [12.45, 8.47, 6.06], [10.19, 5.08, 8.01], [12.44, 6.2, 9.96], [12.42, 8.41, 14.18], [10.21, 7.34, 16.38], [12.46, 6.21, 18.23], [10.18, 5.07, 20.2], [12.45, 8.47, 22.14], [10.19, 7.33, 24.13], [12.45, 6.21, 26.01], [1.24, 4.12, 14.23]]}, "notes_on_the_results": {"doubts": ["For Cl in place of Mo, with one Mo vacancy, at the boundary: its route along [1-10] passes a form with an atom on another element's site, and such routes weren't sought systematically.", "For Cl in place of Mo, with one Mo vacancy, at the boundary: its route along [11-1] passes a form with an atom on another element's site, and such routes weren't sought systematically.", "The migration barrier in the easiest direction may be too high, as a route that might be lower wasn't finished.", "The migration barrier along [1-10] may be too high, as a route that might be lower wasn't finished.", "The migration barrier along [11-1] may be too high, as a route that might be lower wasn't finished.", "In the perfect crystal a lone Mo vacancy's lowest route passes through antisites in r²SCAN. Those weren't sought systematically beside the guest, so the guest's barrier may be too high, and its values don't compare with that vacancy's."]}, "run_times": ["search for forms and paths on the learned potential PET-MAD (167 atoms): 12,053 s on 16 vCPUs (AMD EPYC).", "r²SCAN relaxations of forms, paths and saddles in the DFT code, 29 runs (167 atoms): 21 to 349 s each on one H100.", "force constants on the learned potential PET-MAD, from which DFT's optimiser starts, 23 runs (167 atoms): 47 to 609 s each on 8 vCPUs (AMD EPYC, AMD EPYC 9755, Intel Xeon).", "search for forms and paths on the learned potential PET-MAD, 24 runs (80 to 167 atoms): 20 to 5,565 s each on 8 vCPUs (AMD EPYC, Intel Xeon).", "r²SCAN single point, with a search for lower electronic states, in the DFT code, 12 runs (167 to 432 atoms): 39 to 115 s each on one H100.", "PBEsol stresses of the perfect crystal, for its lattice, in the DFT code (3 atoms): 20 s on 16 vCPUs (AMD EPYC).", "PBEsol single point, with a search for lower electronic states, in the DFT code, 6 runs (167 to 432 atoms): 22 to 35 s each on one H100.", "RPBE stresses of the perfect crystal, for its lattice, in the DFT code (3 atoms): 19 s on 16 vCPUs (AMD EPYC).", "RPBE single point, with a search for lower electronic states, in the DFT code, 6 runs (167 to 432 atoms): 24 to 35 s each on one H100.", "r²SCAN single point, with a search for lower electronic states, in the DFT code (168 atoms): 41 s on one H200.", "r²SCAN relaxations of forms, paths and saddles in the DFT code, 5 runs (80 atoms): 209 to 2,207 s each on 8 vCPUs (AMD EPYC 9755).", "r²SCAN single point, with a search for lower electronic states, in the DFT code, 5 runs (80 to 81 atoms): 231 to 490 s each on 8 vCPUs (AMD EPYC, AMD EPYC 9755).", "PBEsol single point, with a search for lower electronic states, in the DFT code, 4 runs (80 to 81 atoms): 141 to 192 s each on 8 vCPUs (AMD EPYC, AMD EPYC 9755).", "RPBE single point, with a search for lower electronic states, in the DFT code, 4 runs (80 to 81 atoms): 157 to 194 s each on 8 vCPUs (AMD EPYC, AMD EPYC 9755).", "r²SCAN relaxation (80 atoms): 121 s on 8 vCPUs (AMD EPYC 9755).", "rev-vdW-DF2 stresses of the perfect crystal, for its lattice, in the DFT code (3 atoms): 36 s on 16 vCPUs (Intel Xeon).", "rev-vdW-DF2 single point, with a search for lower electronic states, in the DFT code, 2 runs (80 to 81 atoms): 119 to 209 s each on 8 vCPUs (AMD EPYC, AMD EPYC 9755).", "r²SCAN relaxation (431 atoms): 24 s on one H100.", "rev-vdW-DF2 single point, with a search for lower electronic states, in the DFT code, 2 runs (431 to 432 atoms): 34 to 38 s each on one H100."]}